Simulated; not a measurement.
{"formula": "SrAcGa3", "space_group": "Cmcm", "property": "electric field gradients and quadrupole couplings", "method": {"name": "r²SCAN", "program": "dft", "known_error": "In our tests on 74 crystals, 83 quadrupole couplings of various elements lay typically 10% from the measured ones, and within 25% four times in five, though small ones can be far off."}, "notes": ["The gradients are for atoms at rest. Vzz is the tensor's principal value of largest size. A coupling is the size of eQVzz/h, for the isotope's tabulated quadrupole moment Q (Stone, IAEA, INDC(NDS)-0833, 2021). A site's number counts its element's sites in the structure's order.", "We haven't compared a gradient at Ac with measurement, so the known error doesn't cover it.", "The values leave out spin–orbit coupling."], "caution": "Some of these results are doubtful; see the notes after them.", "structure": {"cell": {"a": 4.695, "b": 27.298, "c": 4.382}, "sites": [["Sr", "4c", 0, 0.2022, 0.25], ["Ac", "4c", 0, 0.9305, 0.25], ["Ga", "4c", 0, 0.3343, 0.25], ["Ga", "4c", 0, 0.5235, 0.25], ["Ga", "4c", 0, 0.6162, 0.25]], "relaxed_in": "r²SCAN", "starting_structure": "a calculated one from the Alexandria database"}, "values": {"sites": {"Sr": {"Vzz_1e21_V_per_m2": 1.01, "asymmetry": 0.83, "isotope": "87Sr", "quadrupole_coupling_size_MHz": 7.48, "highest_NQR_line_MHz": 1.17}, "Ac": {"Vzz_1e21_V_per_m2": -4.47, "asymmetry": 0.26}, "Ga1": {"Vzz_1e21_V_per_m2": 2.67, "asymmetry": 0.82, "Vzz_axis": "along a", "isotope": "69Ga", "quadrupole_coupling_size_MHz": 11.0, "highest_NQR_line_MHz": 6.1}, "Ga2": {"Vzz_1e21_V_per_m2": -0.15, "asymmetry": 0.33, "Vzz_axis": "along b (towards a neighbouring Ga)", "isotope": "69Ga", "quadrupole_coupling_size_MHz": 0.635, "highest_NQR_line_MHz": 0.323}, "Ga3": {"Vzz_1e21_V_per_m2": -2.04, "asymmetry": 0.16, "Vzz_axis": "along c", "isotope": "69Ga", "quadrupole_coupling_size_MHz": 8.43, "highest_NQR_line_MHz": 4.24}}}, "ground_state": {"method": "r²SCAN", "program": "dft", "energy_above_hull_meV_per_atom": 4, "magnetic_order": "none"}, "notes_on_the_results": {"notes": ["At Ga2, a coarser mesh of k-points changes the gradient by 19%.", "By Löwdin's projections, Ga1's p orbital along the axis of Vzz holds 0.81 electrons, and the two across it 0.80 each on average; Ga2's p orbital along the axis of Vzz holds 0.73 electrons, and the two across it 0.77 each on average; Ga3's p orbital along the axis of Vzz holds 0.74 electrons, and the two across it 0.77 each on average. These counts move charge from anions to cations, so they compare only between sites with like neighbours, and to about 0.03 electron. In our tests an imbalance of under 0.2 electron followed the gradient poorly.", "At Sr and Ac, a coarser mesh of k-points may change the gradient by up to a quarter, or by 0.04 × 10²¹ V/m² where it is small.", "Where the asymmetry is near 1, Vzz's sign and axis say little."]}, "run_times": {"this_property": ["r²SCAN single point with electric field gradients, 2 runs (10 atoms): 37 s (704 k-points) and 77 s (1,386 k-points) on 16 vCPUs (Intel Xeon).", "r²SCAN single point (10 atoms, 336 k-points): 2.0 min on 4 vCPUs (Intel Xeon).", "Together these used 38 vCPU-minutes."]}}